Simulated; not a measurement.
{"formula": "Sr2Cu3O5", "space_group": "Immm", "property": "pair of antisites", "of": {"defect": "Cu and Sr on each other's sites", "charge": 0}, "method": {"name": "r²SCAN supercell, relaxed in a fixed cell", "program": "dft", "known_error": "It wasn't checked against measurement; in seven tests a larger cell changed it by up to 0.34 eV, and may change it by more where the two atoms aren't neighbours or leave their sites."}, "notes": ["Only the neutral defect was calculated, though in a crystal with a gap a charged one may cost less.", "An element's sites are numbered in the order in which the structure lists them.", "The remaining notes are on the crystal's structure and ground state.", "A real form can lie above another if it is made at high pressure or temperature. DFT can also misrank two forms, as r²SCAN puts rutile above anatase, and hcp Co above bcc.", "r²SCAN can choose the wrong magnetic order, or give one to a crystal that really has none."], "caution": "The crystal's structure or ground state is in some doubt; see the notes after the results.", "values": {"energy_to_exchange_two_nearby_atoms_eV": null}, "structure": {"cell": {"a": 3.408, "b": 3.902, "c": 18.588}, "sites": [["Sr", "4i", 0, 0, 0.3941], ["Cu", "2a", 0, 0, 0], ["Cu", "4i", 0, 0, 0.2112], ["O", "2d", 0.5, 0, 0.5], ["O", "4i", 0, 0, 0.104], ["O", "4j", 0.5, 0, 0.2823]], "relaxed_in": "r²SCAN", "starting_structure": "a calculated one from the Materials Project"}, "ground_state": {"method": "r²SCAN", "program": "dft", "energy_above_hull_meV_per_atom": 46, "magnetic_order": "antiferromagnetic"}, "notes_on_the_results": {"notes": ["Its energy isn't settled. The crystal itself has a lower form, into which the defect lets it relax. With both atoms back on their own sites, the supercell of 80 atoms relaxes to 6 meV per atom under the crystal, or 0.47 eV in all. There Cu has moved furthest, by 0.25 Å, and to within 0.1 Å the space group is C2/m. In a supercell of 80 atoms that repeats every 10.4 Å, the calculation gave 2.51 eV for the exchange of Cu2–Sr (3.25 Å). The swap is set against the supercell relaxed without it, which lies 0.47 eV under the undistorted crystal. A lone swap's energy in this crystal may be very different, so nothing here counts as a value. A learned potential (PET-OMat) gave DFT its first guess.", "The remaining notes are on the crystal's structure and ground state.", "Another structure of this formula, one from the Materials Project in space group Cmmm, lies 38 meV per atom below the crystal.", "Without a U, the gap in r²SCAN of a compound with moments on an open d shell can be several times too narrow."]}, "run_times": {"this_property": ["The learned potential PET-OMat, relaxations of a supercell with an antisite pair (80 atoms, 3 defect positions): 85 s on 16 vCPUs (AMD EPYC).", "r²SCAN relaxation in a fixed cell, 4 runs (80 atoms, 12 k-points, spin-polarised): from 2.4 min to 3.5 min (both of those: 6 steps) on 16 vCPUs, summing to 12 min.", "r²SCAN single point, 8 runs (spin-polarised): from 37 s (20 atoms, 144 k-points) to 6.0 min (80 atoms, 36 k-points) on 16 vCPUs (AMD EPYC), summing to 18 min.", "r²SCAN single point (20 atoms, 48 k-points, spin-polarised): 25 s on 4 vCPUs (AMD EPYC).", "Together these used 8.3 vCPU-hours.", "Its runs, timed or not, include those on the perfect crystal."]}}